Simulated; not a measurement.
{"formula": "Ta6Mo5Zn", "space_group": "Immm", "property": "relaxed structure and formation energy", "method": {"name": "r²SCAN", "program": "dft", "known_error": "On alloys and other crystals with few anions or none in our tests, it missed measured formation enthalpies by 0.05 eV per atom and volumes by 1.5% on average. Its competing phases and elements may have used any of our builds. Put on one zero, their energies agreed within 0.13 meV per atom in nine of ten, but about one magnetic run in fifty ended in another state."}, "notes": ["A learned potential took the relaxation's first steps, and DFT finished it. No distortion of lower symmetry was looked for, except any that an order of spins or orbitals brings, so the crystal may be unstable against one.", "The values with spin–orbit coupling rest on a further run, with no atom moved. All the others leave it out.", "The hull is built from a list of measured and predicted phases of these elements, in the same method. Most of those were relaxed by a learned potential and then loosely by DFT, which in a few left the potential's cell as it was.", "In our tests the cohesive energies of 22 transition metals missed by 0.4 eV per atom on average, and a compound carries its elements' errors in proportion.", "The states at the Fermi level are averaged over about 0.1 eV.", "A label such as Ta1 counts that element's sites, in the structure's order.", "The formation energy is relative to bcc Ta, bcc Mo and hcp Zn.", "Our list of phases has no other structure of this formula, so none was compared."], "structure": {"cell": {"a": 4.516, "b": 6.444, "c": 13.664}, "sites": [["Ta", "4g", 0, 0.2416, 0], ["Ta", "8l", 0, 0.2527, 0.3319], ["Mo", "2b", 0, 0.5, 0.5], ["Mo", "4i", 0, 0, 0.1676], ["Mo", "4j", 0.5, 0, 0.3391], ["Zn", "2c", 0.5, 0.5, 0]], "relaxed_in": "r²SCAN", "before_relaxation": {"source": "a calculated one from the Alexandria database", "space_group": "Immm", "cell": {"a": 4.546, "b": 6.476, "c": 13.736}, "sites": [["Ta", "4g", 0, 0.2412, 0], ["Ta", "8l", 0, 0.2528, 0.3318], ["Mo", "2b", 0, 0.5, 0.5], ["Mo", "4i", 0, 0, 0.1677], ["Mo", "4j", 0.5, 0, 0.3387], ["Zn", "2c", 0.5, 0.5, 0]]}}, "values": {"formation_energy_eV_per_atom": -0.146, "energy_above_hull_meV_per_atom": 44, "cohesive_energy_eV_per_atom": 6.59, "band_gap_eV": 0.0, "states_at_fermi_level_per_eV_per_atom": 0.63, "unenhanced_sommerfeld_coefficient_mJ_per_K2_per_mol_of_atoms": 1.5, "density_g_per_cm3": 13.62, "volume_Å3_per_atom": 16.57, "magnetic_order": "none", "formation_energy_with_spin_orbit_eV_per_atom": -0.154, "band_gap_with_spin_orbit_eV": 0.0, "states_at_fermi_level_with_spin_orbit_per_eV_per_atom": 0.63, "dimensions_of_bonding": 3, "is_polar": false, "nearest_neighbours_Å": {"Ta–Mo": 2.74, "Ta–Zn": 2.81}, "neighbours": {"Ta1": "6 Mo (2 at 2.74, 2 at 2.76 and 2 at 2.77 Å), 2 Zn at 2.81 Å and 6 Ta (1 at 3.11, 4 at 3.22 and 1 at 3.33 Å)", "Ta2": "7 Mo at 2.76 to 2.83 Å, 1 Zn at 2.82 Å and 6 Ta at 3.18 to 3.26 Å", "Mo1": "8 Ta (4 at 2.74 and 4 at 2.80 Å), 4 Mo at 3.22 Å and 2 Zn at 3.22 Å", "Mo2": "8 Ta (4 at 2.76 and 4 at 2.77 Å) and 6 Mo (4 at 3.22 and 2 at 3.25 Å)", "Mo3": "8 Ta (2 at 2.76, 4 at 2.79 and 2 at 2.83 Å), 2 Zn at 3.15 Å and 4 Mo (2 at 3.22 and 2 at 3.25 Å)", "Zn": "8 Ta (4 at 2.81 and 4 at 2.82 Å) and 6 Mo (4 at 3.15 and 2 at 3.22 Å)"}, "lowest_mixture_of_other_formulas": [{"formula": "TaMo", "space_group": "Pm-3m", "share_of_atoms": 0.786, "formation_energy_eV_per_atom": -0.199, "structure_is_from": "OQMD"}, {"formula": "Ta6Zn7", "space_group": "R-3m", "share_of_atoms": 0.155, "formation_energy_eV_per_atom": -0.154, "structure_is_from": "the Materials Project"}, {"formula": "Ta3Mo2", "space_group": "R-3m", "share_of_atoms": 0.059, "formation_energy_eV_per_atom": -0.177, "structure_is_from": "Alexandria"}], "energy_above_that_mixture_meV_per_atom": 44}, "notes_on_the_results": {"notes": ["No lower state came from starting with parallel or opposed spins."]}, "run_times": {"relaxation_and_ground_state": ["The learned potential PET-MAD, first guess at the structure, which DFT may not use (12 atoms): 12 s on 4 vCPUs (Intel Xeon).", "r²SCAN single point, 10 runs (12 atoms): from 11 s (160 k-points, light settings) to 34 s (160 k-points, spin-polarised, light settings) on 4 vCPUs (AMD EPYC), summing to 3.7 min.", "r²SCAN single point (12 atoms, 480 k-points): 11 s on 16 vCPUs (AMD EPYC).", "r²SCAN relaxation, 2 runs (12 atoms): 15 s (192 k-points, 5 steps) and 16 s (480 k-points, 4 steps) on 16 vCPUs (AMD EPYC).", "r²SCAN single point with band energies (12 atoms, 240 k-points, bands at 193 k-points): 16 s on 16 vCPUs (AMD EPYC).", "r²SCAN single point with density of states (12 atoms, 135 k-points, 1,080-point k-mesh for the density of states): 12 s on 16 vCPUs (AMD EPYC).", "r²SCAN+SOC single point with density of states (12 atoms, 135 k-points, 1,080-point k-mesh for the density of states): 44 s on 16 vCPUs (AMD EPYC).", "Together these used 46 vCPU-minutes."]}}